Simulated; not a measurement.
{"formula": "Y(CO3)F", "space_group": "P-62m", "property": "electronic permittivity and Born charges", "method": {"name": "HSE06 perturbation theory, with the ions held, on the structure from r²SCAN", "program": "dft", "known_error": "In our tests of HSE06 on 19 crystals without moments, the electronic permittivity was typically 2% from the measured one, and at worst 35% too low."}, "notes": ["The indices and the reflectance, at normal incidence, hold well below the gap and above the vibrations, and the polarisability is by Clausius and Mossotti's relation. A single permittivity is a mean over directions, and the single index and the reflectance follow from the mean electronic permittivity. The principal indices are listed lowest first, and the birefringence is their spread.", "Tensors have x along a and y in the plane of a and b, and a Born tensor is that of the atom at its site's listed position, with a row for each direction of the field. An element's sites are numbered in the structure's order.", "The remaining notes are on the crystal's structure and ground state.", "The gap in r²SCAN is typically 20 to 30% too narrow, by our tests."], "caution": "Some of these results are doubtful; see the notes after them.", "structure": {"cell": {"a": 6.873, "c": 4.757}, "sites": [["Y", "3f", 0.3229, 0, 0], ["C", "3g", 0.6036, 0, 0.5], ["O", "3g", 0.4162, 0, 0.5], ["O", "6i", 0.6916, 0, 0.2641], ["F", "1a", 0, 0, 0], ["F", "2c", "1/3", "2/3", 0]], "relaxed_in": "r²SCAN", "starting_structure": "a guess, made by putting other elements into another crystal's structure, and relaxing or resizing it with learned potentials"}, "values": {"electronic_permittivity": 2.95, "refractive_index": 1.72, "principal_refractive_indices": [1.683, 1.683, 1.788], "birefringence": 0.105, "reflectance_below_the_gap": 0.07, "electronic_polarisability_Å3_per_formula_unit": 6.11, "electronic_permittivity_tensor": [[2.83, 0, 0], [0, 2.83, 0], [0, 0, 3.2]], "born_charges_e": [{"site": "Y", "mean": 4.04, "tensor": [[3.84, 0, 0], [0, 4.19, 0], [0, 0, 4.09]]}, {"site": "C", "mean": 2.31, "tensor": [[2.88, 0, 0], [0, 0.49, 0], [0, 0, 3.54]]}, {"site": "O1", "mean": -1.54, "tensor": [[-2.11, 0, 0], [0, -0.71, 0], [0, 0, -1.8]]}, {"site": "O2", "mean": -1.72, "tensor": [[-1.49, 0, 0.71], [0, -1.18, 0], [0.75, 0, -2.48]]}, {"site": "F1", "mean": -1.47, "tensor": [[-1.8, 0, 0], [0, -1.8, 0], [0, 0, -0.8]]}, {"site": "F2", "mean": -1.32, "tensor": [[-1.54, 0.01, 0], [-0.01, -1.54, 0], [0, 0, -0.9]]}]}, "ground_state": {"method": "r²SCAN", "program": "dft", "energy_above_hull_meV_per_atom": 44, "magnetic_order": "none"}, "notes_on_the_results": {"notes": ["The structure's stability wasn't tested in HSE06. In r²SCAN a vibration at Γ is imaginary, at 78i cm⁻¹.", "The remaining notes are on the crystal's structure and ground state.", "The crystal lies 44 meV per atom above another structure of this formula, one from our own calculations in space group P-62c."]}, "run_times": {"this_property": ["HSE06 single point (18 atoms, 3×3×3 k-mesh): 18 s on 16 vCPUs (Intel Xeon).", "HSE06 DFPT permittivity and Born charges with their ground state (18 atoms, 3×3×3 k-mesh, further k-points of its own for the field's response): 56 s on 16 vCPUs (Intel Xeon).", "Together these used 20 vCPU-minutes."]}}